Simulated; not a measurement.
{"material": "amorphous SiO₂/largely crystalline HfO₂ with an oxide layer of La, at 3.6×10¹⁴ cations/cm²", "family": "thinner and thicker dipole layers between amorphous silica and largely crystalline hafnia", "design": {"dopant": "La", "codopant": null, "share": 50, "cations": 4}, "added_cations_1e14_per_cm2": {"La": 3.63}, "method": "Learned potentials made this structure. NEP89 quenched the two films, and PET-MAD relaxed them, and then, with every mass set to 25 u, melted the middle of the stack at 5000 K, held it at 3200 K for 4.5 ps, cooled it to 1400 K in 9 ps and then to 100 K, and relaxed it. r²SCAN at 500 eV (PAW, Γ point, dipole correction) then relaxed it for up to 12 steps, towards 0.12 eV/Å. Atoms tagged 0 stayed where the potentials put them, and those tagged 2 moved as one body. The undoped stacks' and crystalline oxides' values were calculated beforehand in the DFT code, with the same PAW files. A threshold shift is the vacuum step of a blank, which is the same stack with a layer of HfO₂, less this stack's. The blank's layer has as many cations as this one. What HSE06 adds to the blank is taken from a blank with eight. No cell was tested for whether bonds still join the silica to the hafnia.", "check_against_measurements": "At this dose the method failed its check. With La, Al and Y, mean shifts from the blank were 0.165 V off, where predicting no shift gives 0.166, though the three came out in the measured order. From the stack with no layer, which wasn't the check's zero, they were 0.05 V off. The measured values were interpolated or scaled from other doses, and the other elements and quantities are unchecked at this one. Measured with La alone, in other stacks: −55 mV for each 10¹⁴/cm² (Suarez-Segovia et al., IEEE Electron Device Letters), and −0.35 V from a cap of unknown dose (Sato et al., VLSI Symposium 2008).", "limits": "There is no silicon channel, gate metal or fixed charge, and the layer was put at the interface by hand. The potentials have no explicit long-range electrostatics. PET-MAD's energies favour large dipoles more than r²SCAN's do, so it probably exaggerates differences between layers. The slab's free faces can set its gap. The melt's height is fixed by an assumed volume for each oxide, which the added thickness mostly repeats.", "note": "This is one small glass. Its step scatters from glass to glass by 0.6 to 1.2 V, depending on the layer, so only the mean of many is a prediction. A state's shares are as the DFT code divides it among the atoms, and another division would give other shares.", "zero_of_the_shifts": "The blank only adds HfO₂ to HfO₂, which should shift nothing, yet its vacuum step lies 0.21 ± 0.05 V from that of the stack with no layer, for an unknown cause. So the zero of these shifts is unsure by about that much, and those from the blank were mostly more negative than the measured ones.", "threshold_shift_of_all_cells_V": {"mean": -0.358, "standard_error": 0.069, "cells": 128, "mean_from_the_stack_with_no_layer": -0.145}, "r2SCAN": {"vacuum_step_hafnia_less_silica_eV": 0.559, "slab_gap_eV": 3.531, "highest_filled_state_shares": {"O": 0.95, "Si": 0.0, "Hf": 0.05, "La": 0.0}, "lowest_empty_state_shares": {"O": 0.57, "Si": 0.14, "Hf": 0.02, "La": 0.28}, "threshold_shift_V": -2.875, "largest_force_left_eV_per_angstrom": 0.08, "dopants": {"La": {"effective_coordination_number": 4.17, "oxygen_bond_angstrom": 2.328, "share_of_its_oxygens_on_Si": 0.36, "share_of_its_oxygens_on_Hf": 0.71}}, "Si_O_Si_bridges": 44, "oxygens_on_one_Si": 8, "O_O_bonds": 0}, "structure_from_the_learned_potentials": {"cell_angstrom": [10.5, 10.5, 28.0], "elements": "O O Si O Si O O O O O Si Si O O O O O O O Si O O Si O O O O O Si O O O O Si O Si O Si O O Si O O O Si O O O Si O Si Si Si Si Si O O O O O O O O O Si Si Si Si O Si O Si Hf O O O Hf Hf O O O O O O Hf Hf O O O O O O O O O O O O O O O Hf Hf O O Hf Hf O O Hf Hf O O O Hf O O Hf Hf Hf O Hf O O O O O Hf O O Hf Hf O Hf O O O O Hf Hf O O Hf Hf O O La O O La La La O O", "tags": "0001001101111000001110110011010100000101011001001011111111001111100000001122122121212221211112212222221121111222212211221121211222112111121211121111111111", "positions_angstrom": [[3.497, 2.172, 6.21], [4.709, 10.22, 8.538], [0.591, 2.062, 8.572], [7.41, 2.552, 9.235], [2.102, 1.363, 6.221], [1.678, 7.81, 5.113], [0.749, 2.004, 10.182], [3.108, 1.226, 10.123], [9.574, 1.588, 8.229], [8.636, 0.66, 10.561], [6.957, 4.018, 9.654], [9.201, 5.536, 11.418], [5.644, 3.984, 10.606], [1.025, 2.388, 5.555], [9.637, 4.157, 6.304], [4.038, 8.484, 5.765], [7.383, 0.137, 8.18], [5.687, 0.768, 6.371], [6.143, 6.427, 11.447], [5.019, 5.29, 11.32], [10.161, 6.272, 10.313], [10.448, 8.305, 8.846], [4.565, 1.011, 9.508], [8.14, 4.732, 10.487], [1.365, 6.654, 7.493], [8.922, 6.267, 7.924], [7.994, 7.766, 9.889], [2.294, 7.971, 9.798], [2.509, 8.99, 5.871], [6.948, 0.799, 12.77], [2.26, 10.498, 5.345], [1.81, 0.94, 12.36], [4.19, 7.248, 8.141], [8.236, 1.189, 9.048], [9.948, 6.637, 5.578], [6.011, 10.142, 7.512], [7.526, 5.428, 5.884], [3.889, 7.507, 9.747], [5.747, 3.474, 6.285], [4.328, 9.93, 12.947], [4.978, 2.168, 6.825], [3.719, 2.43, 13.748], [9.899, 4.585, 12.459], [4.911, 2.234, 8.468], [9.001, 5.64, 6.432], [6.739, 8.903, 11.953], [5.216, 6.1, 6.245], [1.629, 1.094, 7.769], [9.148, 3.614, 13.577], [0.963, 3.523, 7.932], [5.343, 9.738, 11.702], [9.33, 7.136, 9.195], [3.136, 3.805, 13.108], [2.08, 1.96, 11.139], [7.316, 7.526, 11.388], [3.874, 6.042, 10.438], [4.396, 4.847, 12.736], [9.815, 3.972, 14.984], [6.573, 4.87, 8.338], [2.074, 9.091, 7.423], [8.532, 6.822, 12.202], [5.498, 0.581, 10.754], [9.392, 10.057, 12.765], [9.802, 10.075, 17.067], [8.451, 0.796, 12.258], [6.244, 4.941, 6.731], [4.938, 7.596, 6.773], [1.471, 7.997, 8.419], [6.199, 8.6, 7.045], [1.042, 6.544, 5.894], [1.518, 5.007, 5.61], [0.704, 3.779, 6.33], [8.361, 5.272, 15.72], [8.228, 10.422, 19.25], [6.402, 6.473, 21.072], [9.902, 3.95, 20.882], [6.467, 3.84, 18.704], [8.152, 5.358, 21.364], [8.148, 9.237, 22.818], [4.776, 2.663, 19.019], [6.402, 3.948, 20.88], [8.213, 1.224, 15.438], [2.902, 6.472, 21.074], [6.587, 5.116, 16.922], [4.651, 5.358, 21.364], [1.15, 0.11, 21.35], [8.155, 6.798, 22.884], [8.072, 2.592, 18.811], [9.901, 1.229, 21.064], [2.966, 5.243, 17.253], [8.096, 5.046, 19.298], [4.458, 6.901, 15.359], [6.516, 10.372, 17.265], [4.649, 9.238, 22.822], [4.652, 6.797, 22.887], [0.698, 7.569, 18.452], [6.399, 9.201, 20.869], [4.65, 3.984, 22.833], [9.902, 6.475, 21.062], [4.649, 1.542, 22.879], [9.902, 9.204, 20.867], [6.402, 7.947, 22.455], [4.794, 1.116, 17.659], [4.808, 10.411, 19.211], [2.902, 9.198, 20.868], [8.189, 1.085, 17.381], [9.68, 3.861, 18.814], [8.689, 7.041, 15.172], [8.144, 7.95, 18.466], [1.15, 5.358, 21.363], [9.902, 7.946, 22.449], [1.152, 3.984, 22.835], [1.151, 1.541, 22.881], [1.15, 4.655, 19.079], [2.902, 7.947, 22.455], [2.9, 1.225, 21.063], [1.574, 0.196, 15.48], [6.49, 9.042, 18.776], [9.901, 2.691, 22.462], [6.401, 2.691, 22.46], [2.72, 2.056, 17.707], [9.805, 8.952, 18.816], [8.15, 3.984, 22.837], [9.76, 5.179, 17.237], [2.9, 3.948, 20.879], [4.727, 5.136, 19.108], [4.353, 0.712, 15.662], [4.65, 0.109, 21.348], [1.146, 6.797, 22.884], [6.401, 1.225, 21.066], [3.07, 0.535, 14.177], [3.094, 3.818, 18.784], [8.151, 1.542, 22.883], [1.071, 0.872, 17.391], [10.207, 2.253, 17.598], [1.132, 7.173, 15.639], [0.957, 10.458, 19.124], [1.15, 9.237, 22.821], [1.059, 6.116, 17.287], [8.151, 0.112, 21.349], [5.128, 7.807, 18.101], [1.331, 8.677, 13.22], [4.846, 6.223, 17.116], [2.901, 2.691, 22.458], [6.303, 2.413, 17.053], [2.17, 4.672, 13.987], [0.658, 9.557, 11.44], [7.61, 4.118, 13.984], [4.606, 8.607, 10.662], [10.014, 8.908, 14.93], [2.75, 6.875, 14.019], [6.322, 2.02, 14.597], [2.542, 3.412, 11.615], [9.15, 2.189, 12.79]]}, "structure_after_r2SCAN": {"cell_angstrom": [10.5, 10.5, 28.0], "elements": "O O Si O Si O O O O O Si Si O O O O O O O Si O O Si O O O O O Si O O O O Si O Si O Si O O Si O O O Si O O O Si O Si Si Si Si Si O O O O O O O O O Si Si Si Si O Si O Si Hf O O O Hf Hf O O O O O O Hf Hf O O O O O O O O O O O O O O O Hf Hf O O Hf Hf O O Hf Hf O O O Hf O O Hf Hf Hf O Hf O O O O O Hf O O Hf Hf O Hf O O O O Hf Hf O O Hf Hf O O La O O La La La O O", "tags": "0001001101111000001110110011010100000101011001001011111111001111100000001122122121212221211112212222221121111222212211221121211222112111121211121111111111", "positions_angstrom": [[3.497, 2.172, 6.21], [4.709, 10.22, 8.538], [0.591, 2.062, 8.572], [7.404, 2.543, 9.21], [2.102, 1.363, 6.221], [1.678, 7.81, 5.113], [0.791, 2.01, 10.179], [3.136, 1.225, 10.125], [9.574, 1.588, 8.229], [8.651, 0.611, 10.518], [6.972, 4.006, 9.648], [9.258, 5.478, 11.386], [5.652, 3.961, 10.584], [1.025, 2.388, 5.555], [9.637, 4.157, 6.304], [4.038, 8.484, 5.765], [7.383, 0.137, 8.18], [5.687, 0.768, 6.371], [6.183, 6.397, 11.379], [5.044, 5.278, 11.29], [10.194, 6.234, 10.272], [10.448, 8.305, 8.846], [4.583, 1.009, 9.511], [8.176, 4.692, 10.46], [1.365, 6.654, 7.493], [8.922, 6.267, 7.924], [8.024, 7.752, 9.885], [2.312, 7.957, 9.782], [2.509, 8.99, 5.871], [7.019, 0.745, 12.723], [2.26, 10.498, 5.345], [1.902, 0.924, 12.378], [4.19, 7.248, 8.141], [8.236, 1.189, 9.048], [9.948, 6.637, 5.578], [6.011, 10.142, 7.512], [7.526, 5.428, 5.884], [3.906, 7.498, 9.746], [5.747, 3.474, 6.285], [4.387, 9.854, 12.906], [4.978, 2.168, 6.825], [3.856, 2.467, 13.768], [10.029, 4.505, 12.349], [4.911, 2.234, 8.468], [9.001, 5.64, 6.432], [6.784, 8.852, 11.939], [5.216, 6.1, 6.245], [1.629, 1.094, 7.769], [9.336, 3.506, 13.482], [0.963, 3.523, 7.932], [5.416, 9.715, 11.675], [9.351, 7.124, 9.197], [3.222, 3.812, 13.125], [2.115, 1.955, 11.159], [7.365, 7.478, 11.379], [3.89, 6.029, 10.422], [4.462, 4.862, 12.72], [10.068, 3.778, 14.866], [6.573, 4.87, 8.338], [2.074, 9.091, 7.423], [8.569, 6.743, 12.18], [5.541, 0.563, 10.73], [9.445, 9.955, 12.686], [10.121, 9.85, 16.984], [8.523, 0.714, 12.209], [6.244, 4.941, 6.731], [4.938, 7.596, 6.773], [1.471, 7.997, 8.419], [6.199, 8.6, 7.045], [1.042, 6.544, 5.894], [1.518, 5.007, 5.61], [0.704, 3.779, 6.33], [8.663, 5.093, 15.695], [8.558, 10.162, 19.158], [6.745, 6.179, 20.992], [10.245, 3.656, 20.802], [6.794, 3.583, 18.647], [8.495, 5.064, 21.284], [8.491, 8.943, 22.738], [5.09, 2.397, 18.97], [6.745, 3.655, 20.8], [8.485, 1.048, 15.364], [3.244, 6.178, 20.993], [6.895, 4.846, 16.825], [4.994, 5.065, 21.284], [1.493, -0.184, 21.27], [8.498, 6.504, 22.804], [8.412, 2.345, 18.734], [10.244, 0.936, 20.984], [3.277, 5.025, 17.185], [8.426, 4.786, 19.204], [4.77, 6.691, 15.297], [6.827, 10.122, 17.174], [4.992, 8.944, 22.741], [4.995, 6.503, 22.807], [1.041, 7.295, 18.487], [6.742, 8.907, 20.788], [4.993, 3.69, 22.753], [10.245, 6.182, 20.982], [4.992, 1.248, 22.798], [10.245, 8.91, 20.786], [6.745, 7.654, 22.374], [5.097, 0.869, 17.626], [5.142, 10.127, 19.127], [3.244, 8.905, 20.787], [8.492, 0.843, 17.319], [10.02, 3.622, 18.737], [8.923, 6.852, 15.108], [8.497, 7.707, 18.332], [1.493, 5.064, 21.282], [10.245, 7.652, 22.369], [1.495, 3.69, 22.754], [1.494, 1.248, 22.8], [1.484, 4.411, 19.01], [3.244, 7.653, 22.375], [3.244, 0.931, 20.982], [1.852, 0.023, 15.391], [6.834, 8.781, 18.689], [10.244, 2.398, 22.382], [6.744, 2.397, 22.38], [3.03, 1.812, 17.65], [10.146, 8.697, 18.744], [8.493, 3.69, 22.756], [10.106, 4.956, 17.154], [3.243, 3.654, 20.799], [5.063, 4.867, 19.017], [4.654, 0.63, 15.574], [4.993, -0.185, 21.268], [1.49, 6.503, 22.804], [6.744, 0.931, 20.986], [3.293, 0.556, 14.169], [3.418, 3.574, 18.711], [8.494, 1.248, 22.802], [1.374, 0.639, 17.329], [10.541, 2.025, 17.523], [1.387, 7.104, 15.674], [1.285, 10.203, 19.037], [1.493, 8.943, 22.74], [1.386, 5.911, 17.249], [8.494, -0.182, 21.269], [5.489, 7.533, 18.018], [1.346, 8.436, 13.083], [5.165, 5.964, 17.032], [3.244, 2.397, 22.378], [6.618, 2.157, 17.03], [2.273, 4.692, 14.006], [0.763, 9.521, 11.416], [7.827, 4.035, 13.93], [4.654, 8.594, 10.628], [10.161, 8.745, 14.859], [2.975, 6.869, 14.053], [6.588, 1.964, 14.632], [2.598, 3.396, 11.647], [9.273, 2.097, 12.675]]}, "run_times": ["melt and quench of 2 cells with the learned potential PET-MAD, 64 runs (154 atoms): 1,943 to 4,357 s each on 4 vCPUs (AMD EPYC, Intel Xeon).", "r²SCAN relaxation, 128 runs (154 atoms): 103 to 865 s each on 16 vCPUs (AMD EPYC, Intel Xeon).", "HSE06 single point, 4 runs (154 atoms): 361 to 417 s each on 16 vCPUs (AMD EPYC)."]}